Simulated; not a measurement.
{"material": "amorphous N₅₀W₃₆Si₁₄", "nominal_atomic_percent": {"N": 50.0, "Si": 14.0, "W": 36.0}, "how_its_cells_were_made": "The learned potential PET-MAD-S 1.6 cooled 6 melts of about 100 atoms (starting temperature 3400 to 4000 K) at 75 to 87 K/ps, with its pressure corrected to DFT's, to 45% of their starting temperature, and then to 300 K in a few ps. VASP, in r²SCAN at one k-point, without spin, then relaxed each glass's atoms and volume at 0 K. Springs keep nitrogen atoms from pairing while a cell is hot, so a real melt might lose that nitrogen as gas. So fast a quench leaves more disorder than a real glass has, and the composition may really crystallise or unmix. A quench can leave far fewer Si–N bonds than a sputtered film has.", "cell": "Number 6 of 6. One cell's values scatter about the glass's.", "atoms_in_the_cell": {"N": 50, "Si": 14, "W": 36}, "structure": {"method": "A learned potential's quench, relaxed in r²SCAN by VASP.", "cubic_cell_side_angstrom": 10.798, "positions_angstrom": {"N": [[7.68, 9.45, 8.68], [2.5, 3.56, 10.79], [0.63, 0.73, 9.04], [0.35, 0.35, 3.58], [7.05, 1.61, 7.03], [7.65, 7.56, 5.85], [4.58, 0.82, 3.1], [8.74, 1.16, 10.72], [0.85, 4.5, 5.3], [3.55, 1.38, 9.23], [6.93, 4.81, 6.64], [10.12, 8.96, 9.66], [2.99, 5.29, 7.33], [8.39, 6.79, 8.87], [2.23, 2.08, 4.63], [9.66, 3.98, 7.31], [3.58, 7.14, 9.28], [6.17, 0.9, 9.5], [10.75, 10.55, 0.91], [4.81, 7.68, 5.66], [4.21, 10.16, 7.48], [8.77, 2.97, 1.88], [6.74, 0.24, 1.65], [0.82, 2.22, 1.93], [7.89, 4.17, 9.61], [2.34, 7.28, 3.81], [10.68, 1.74, 5.81], [2.41, 7.79, 7.04], [9.91, 5.01, 0.7], [3.55, 3.36, 2.86], [6.0, 6.37, 3.77], [4.62, 9.13, 0.18], [5.81, 6.51, 8.31], [0.74, 6.38, 8.91], [4.72, 8.82, 2.95], [5.17, 3.5, 8.73], [9.44, 5.65, 4.59], [4.43, 4.54, 5.45], [2.57, 10.05, 4.52], [1.18, 10.4, 6.5], [4.93, 2.38, 0.61], [0.01, 3.1, 9.8], [2.03, 9.6, 9.98], [9.31, 0.34, 7.48], [1.51, 5.5, 2.16], [6.11, 10.01, 5.19], [2.55, 10.33, 1.78], [10.39, 8.31, 6.77], [4.56, 1.88, 5.67], [1.67, 2.95, 7.51]], "Si": [[1.4, 0.58, 5.02], [3.62, 10.13, 3.15], [3.84, 3.6, 1.12], [4.58, 5.78, 1.25], [3.87, 2.04, 4.05], [2.7, 6.9, 2.1], [10.24, 10.06, 6.46], [5.74, 1.65, 1.97], [5.01, 2.1, 9.73], [2.89, 9.06, 0.61], [0.41, 10.19, 10.15], [2.3, 6.56, 8.33], [8.7, 8.13, 2.36], [1.06, 0.42, 1.97]], "W": [[10.17, 7.5, 8.54], [8.0, 0.58, 9.08], [9.83, 2.01, 3.22], [4.48, 8.06, 7.67], [0.7, 6.1, 4.04], [7.26, 3.17, 3.37], [10.37, 2.14, 7.72], [0.8, 3.98, 0.88], [9.6, 7.75, 4.94], [8.67, 10.48, 1.26], [7.21, 7.83, 7.67], [8.4, 5.78, 10.63], [9.79, 3.64, 5.21], [8.62, 1.28, 5.7], [2.56, 10.72, 8.45], [7.12, 0.2, 3.74], [6.11, 9.06, 1.55], [8.13, 8.47, 10.5], [3.23, 6.58, 5.63], [1.53, 8.51, 5.38], [9.44, 10.01, 3.83], [7.47, 5.6, 4.89], [9.17, 4.89, 2.66], [9.16, 3.07, 10.63], [1.39, 3.62, 3.39], [5.14, 4.66, 3.5], [6.22, 3.06, 5.71], [5.03, 4.83, 7.5], [5.36, 7.21, 10.18], [2.54, 3.81, 5.94], [7.92, 3.32, 7.8], [5.59, 0.39, 6.49], [6.35, 8.26, 4.26], [1.84, 2.35, 9.24], [5.72, 9.69, 9.21], [6.96, 6.44, 1.85]]}}, "density": {"method": "The volume that VASP's r²SCAN gave after the learned potential's quench.", "known_error": "Against 31 measured amorphous metals it was 3% high on average, and its root-mean-square error in a change was 9%.", "g_per_cm3": 10.2}, "resistivity": {"method": "Calculated by the Kubo–Greenwood formula, in r²SCAN without spin, by our plane-wave PAW DFT code, at 500 eV on a shifted 3×3×3 mesh. The formula's delta function is broadened to a half-width of 0.1 eV at 1/e of its height. The conductivity is averaged over the axes. The structure is VASP's relaxed one, with no thermal motion, so the temperature enters only by the Fermi function. Spin–orbit coupling, localisation beyond the cell, and a real sample's impurities, voids and surfaces are left out.", "known_error": "Our check covered only alloys that are at least half metal, which this isn't. One paper's six films of Ta, W or Mo, with over half Si and N, came out at 0.4 to 1.1 of their measured values.", "cautions": ["Some of these results are doubtful; see the notes after them."], "at_300_k_microohm_cm": 969.0, "at_other_broadenings_microohm_cm": {"0.05 eV": 1360.0, "0.2 eV": 709.0, "0.4 eV": 549.0}, "notes_on_the_results": {"cautions": ["In this cell, the program found no broadening at which the conductivity is level at 300 K.", "Halving or doubling the broadening changes it by over a fifth, so it isn't converged."]}}, "density_of_states": {"method": "Our sums over the same levels, in r²SCAN without spin, by our plane-wave PAW DFT code, each broadened by exp(−x²/s²) with s = 0.15 eV, and counting both spins.", "known_error": "It wasn't checked against measurements. A measured Sommerfeld coefficient is larger than the bare one, by the electrons' coupling to vibrations and spins.", "at_the_fermi_level_per_ev_and_atom": 0.19}, "run_times": ["r²SCAN ground state and Kubo–Greenwood sums in our DFT code (100 atoms): 112 s on 16 vCPUs (AMD EPYC)."]}